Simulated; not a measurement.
{"formula": "RbPbCo2Cl8", "space_group": "R-3", "property": "band gap", "method": {"name": "HSE06, without phonons or spin–orbit coupling", "program": "dft", "known_error": "In our tests on 44 magnetic insulators of 3d metals, HSE06 missed the measured gap, mostly an edge of absorption, by 0.7 eV on average, and was usually too wide."}, "notes": ["The least direct gap is taken within one spin.", "Spin–orbit coupling, which is left out, may narrow or close this gap.", "In our tests on 186 insulators with lead, it took 0.3 eV off the gap in the median, and up to 1.4.", "HSE06's band edges were sought on its k-mesh, at points where the ground state's bands lie at or near their edges, and where its own levels pointed to a narrower gap. So a place that symmetry doesn't fix is usually taken from those bands, and is only rough.", "HSE06 can hold up moments and open a false gap in a compound that is really a metal, as many with one d electron or a mixed valence are.", "HSE06 with spin–orbit coupling isn't set up here for magnets.", "Coordinates of k are in the reciprocal axes of the conventional cell.", "The remaining notes are on the crystal's structure and ground state.", "r²SCAN+U+rVV10 can choose the wrong magnetic order, or give one to a crystal that really has none."], "caution": "Some of these results are doubtful; see the notes after them.", "structure": {"cell": {"a": 6.416, "c": 27.098}, "sites": [["Rb", "3a", 0, 0, 0], ["Pb", "3b", 0, 0, 0.5], ["Co", "6c", 0, 0, 0.2527], ["Cl", "6c", 0, 0, 0.3338], ["Cl", "18f", -0.0142, 0.3495, 0.4414]], "relaxed_in": "r²SCAN+U+rVV10 (U = 2.3 eV on Co)", "starting_structure": "a calculated one from the Alexandria database"}, "values": {"band_gap_eV": 0.05, "gap_type": "indirect", "valence_top_at": "near k = (0.66, −0.36, 0.2)", "conduction_bottom_at": "Γ", "least_direct_gap_eV": 0.17, "least_direct_gap_at": "zone-boundary point k = (0, 0, 1.5)", "band_gap_with_spin_orbit_eV": null, "sizes_of_the_largest_moments_within_atomic_spheres_μB": {"Co": 2.63, "Cl": 0.13, "Pb": 0.13}}, "ground_state": {"method": "r²SCAN+U+rVV10", "program": "dft", "energy_above_hull_meV_per_atom": 99, "band_gap_eV": 0.0, "band_gap_with_spin_orbit_eV": 0.0, "magnetic_order": "ferromagnetic", "kind_of_order_is_decided_in_this_method": false}, "notes_on_the_results": {"notes": ["Both edges belong to the minority spin.", "HSE06's run for the gap ends with other moments than the ground state's: the net moment per formula unit goes from 6.69 to 7.00 μB.", "The remaining notes are on the crystal's structure and ground state.", "The magnetic order is undecided, since the lowest states are too close to rank with confidence.", "The ground state's Fermi level lies about 0.2 eV below a gap of about 2.7 eV, with 1 hole between them for every 12 atoms.", "The crystal comes out as a metal with its U, which suits insulators: a U favours moments, and an order of charges or orbitals that would open a gap can be missed."]}, "run_times": {"this_property": ["HSE06 single point with band energies, 5 runs (12 atoms, 60 k-points, spin-polarised): from 60 s (bands at 7 k-points) to 1.9 min (bands at 11 k-points) on 32 vCPUs, summing to 7.8 min.", "PBEsol+U single point, 2 runs (12 atoms, 12 k-points, spin-polarised): 8 to 18 s each on 4 vCPUs.", "PBEsol+U search for the lowest filling of the orbitals (12 atoms, 12 k-points, spin-polarised, light settings): 58 s on 4 vCPUs (Intel Xeon).", "Together these used 4.2 vCPU-hours."]}}